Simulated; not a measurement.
{"formula": "ScMgPd2Ga2", "space_group": "P-3m1", "property": "surface energy and work function", "of": {"face": "(1 0 -1 0)", "terminations": ["half a plane of PdGa, with ScMg at 1.26 Å beneath it as cut", "half a plane of PdGa, with PdGa at 1.26 Å beneath it as cut"]}, "method": {"name": "r²SCAN on a slab", "program": "dft", "known_error": "In our r²SCAN tests, work functions were 0.2 eV too low on average and up to 0.7 (37 faces of 16 crystals), and five elements' mean surface energies within 21% of measurement; compounds' are untested."}, "notes": ["The surface stress is rough: in our test on one face of a metal, it went from 0.8 to 1.9 N/m with the mesh and the thickness.", "The cut leaves half of one plane on each side, and a face that ends in a whole plane can have very different values.", "The slab's two sides differ, so its energy and stress are their means, and any pair of numbers is in the order of the terminations.", "The slab is bare and stoichiometric. A learned potential (PET-OMat) chose its cut and starting positions, from which r²SCAN relaxed it, with its middle held. A reconstruction may have been missed, and no other thickness was tried."], "structure": {"cell": {"a": 4.376, "c": 6.055}, "sites": [["Sc", "1a", 0, 0, 0], ["Mg", "1b", 0, 0, 0.5], ["Pd", "2d", "1/3", "2/3", 0.2623], ["Ga", "2d", "1/3", "2/3", 0.7453]], "relaxed_in": "r²SCAN", "starting_structure": "a calculated one from the Alexandria database", "slab": {"atoms": 48, "thickness_A": 15.2, "surface_cell": {"a": 6.05, "b": 8.75, "gamma": 90.0}}}, "values": {"mean_surface_energy_J_per_m2": 1.54, "work_function_eV": [4.33, 4.47], "mean_tensile_surface_stress_averaged_over_directions_N_per_m": 1.0, "outer_atoms_move_out_from_slab_middle_A": [{"Pd": -0.17, "Ga": -0.1}, {"Pd": -0.33, "Ga": 0.01}]}, "ground_state": {"method": "r²SCAN", "program": "dft", "energy_above_hull_meV_per_atom": 48, "magnetic_order": "none"}, "notes_on_the_results": {"notes": ["The cut breaks 11.3 Pd–Ga (2.53 Å), 9.4 Mg–Ga (2.93 Å), 9.4 Mg–Pd (2.91 Å), 9.4 Sc–Ga (2.96 Å) and 9.4 Sc–Pd (2.98 Å) bonds per nm², for the two new faces together.", "Another cut of this face gives 1.5 J/m², as the mean of its two sides.", "Another cut of this face gives 1.63 J/m²."]}, "run_times": {"this_property": ["The learned potential PET-OMat, first guess at the structure, which DFT may not use (6 atoms): 11 s on 4 vCPUs (AMD EPYC).", "The learned potential PET-OMat, screening and relaxations of candidate slabs, 3 runs (at most 112 atoms): from 53 s (1 face) to 3.5 min (13 faces) on 16 vCPUs, summing to 5.7 min.", "r²SCAN relaxation in a fixed cell, 7 runs (cell with vacuum): from 35 s (18 atoms, 81 k-points, 5 steps) to 2.6 min (60 atoms, 27 k-points, 5 steps) on 16 vCPUs (Intel Xeon), summing to 11 min.", "r²SCAN single point, 10 runs: from 20 s (18 atoms, 169 k-points, cell with vacuum) to 4.0 min (48 atoms, 63 k-points, cell with vacuum) on 16 vCPUs, summing to 13 min.", "r²SCAN single point, 3 runs (6 atoms): from 26 s (1,859 k-points) to 2.0 min (2,184 k-points) on 4 vCPUs (Intel Xeon), summing to 4.4 min.", "Together these used 8.2 vCPU-hours.", "These runs were for 7 cuts of its faces together."]}}